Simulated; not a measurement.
{"formula": "C12H15NO4S", "space_group": "P-1", "property": "refractive index and optical absorption", "method": {"name": "r²SCAN+rVV10 by independent particles, moved to HSE06's gap, without excitons, local fields, phonons or spin–orbit coupling", "program": "dft", "known_error": "In our tests on three crystals of molecules or rare-gas atoms the refractive index was 6 to 9% too high, partly because their relaxed cells are denser than the measured ones."}, "notes": ["Local fields, which are strong in a molecule or a molecular ion, would lower the index most along its bonds, and can halve the birefringence, though they hardly changed a carbonate's.", "The onsets rest on HSE06's gap, which is too narrow in such crystals, and leave out excitons, which lower a real edge and so take back much of that error, or reverse it. In our two tests, that gap lay 0.3 and 0.4 eV above the measured edge of absorption.", "Coordinates of k are in the reciprocal axes of the conventional cell.", "The remaining notes are on the crystal's structure and ground state.", "In a crystal of molecules, the gap in r²SCAN+rVV10 was typically 35 to 45% narrower than by G₀W₀ in our tests."], "values": {"refractive_index_at_long_wavelengths": 1.68, "electronic_permittivity": 2.81, "refractive_index_at_589_nm": 1.71, "refractive_index_at_589_nm_by_polarisation": {"at 22° from c": 1.58, "at 27° from a": 1.72, "at 48° from b": 1.82}, "birefringence_at_long_wavelengths": 0.205, "birefringence_at_589_nm": 0.235, "abbe_number": 26, "onset_of_direct_absorption_at_1_per_μm_eV": 4.36, "onset_above_band_gap_eV": 0.09, "onset_of_direct_absorption_at_10_per_μm_eV": 4.36, "direct_absorption_at_589_nm_per_μm": 0, "efficiency_of_an_ideal_solar_cell_0.5_μm_thick_by_direct_absorption_percent": 0.0}, "structure": {"cell": {"a": 8.035, "b": 9.365, "c": 9.392, "alpha": 99.81, "beta": 102.76, "gamma": 107.18}, "sites": [["C", "2i", 0.0184, 0.17, 0.0943], ["C", "2i", 0.025, 0.416, 0.6793], ["C", "2i", 0.154, 0.3056, 0.1555], ["C", "2i", 0.1656, 0.4787, 0.8306], ["C", "2i", 0.215, 0.4153, 0.0639], ["C", "2i", 0.3045, 0.1273, 0.7975], ["C", "2i", 0.3201, 0.9878, 0.318], ["C", "2i", 0.3256, 0.8695, 0.6895], ["C", "2i", 0.4027, 0.1475, 0.3655], ["C", "2i", 0.406, 0.0307, 0.7392], ["C", "2i", 0.4167, 0.8998, 0.266], ["C", "2i", 0.4201, 0.78, 0.6377], ["H", "2i", 0.0237, 0.9103, 0.8399], ["H", "2i", 0.022, 0.3032, 0.6227], ["H", "2i", 0.0512, 0.8601, 0.0246], ["H", "2i", 0.0589, 0.4947, 0.6084], ["H", "2i", 0.1102, 0.5929, 0.3105], ["H", "2i", 0.1762, 0.5945, 0.887], ["H", "2i", 0.165, 0.089, 0.7247], ["H", "2i", 0.1834, 0.9339, 0.324], ["H", "2i", 0.1865, 0.8145, 0.6895], ["H", "2i", 0.3002, 0.4808, 0.824], ["H", "2i", 0.2983, 0.117, 0.9108], ["H", "2i", 0.3674, 0.4638, 0.3279], ["H", "2i", 0.3549, 0.7751, 0.2293], ["H", "2i", 0.3719, 0.2485, 0.8043], ["H", "2i", 0.3578, 0.6551, 0.5993], ["O", "2i", 0.1067, 0.1612, 0.424], ["O", "2i", 0.1073, 0.3754, 0.9237], ["O", "2i", 0.3507, 0.53, 0.1158], ["O", "2i", 0.3963, 0.3745, 0.5675], ["N", "2i", 0.2572, 0.3656, 0.3068], ["S", "2i", 0.283, 0.2616, 0.4292]], "relaxed_in": "r²SCAN+rVV10", "starting_structure": "a measured one from the Crystallography Open Database"}, "ground_state": {"method": "r²SCAN+rVV10", "program": "dft", "energy_above_hull_meV_per_atom": 215, "magnetic_order": "none"}, "notes_on_the_results": {"notes": ["Every transition is moved up by 0.89 eV, which makes the least direct gap 4.36 eV, as in HSE06. The band gap in HSE06 is 4.27 eV, and without phonons nothing is absorbed between the two.", "The transition across r²SCAN+rVV10's least direct gap, at the zone-boundary point k = (0, 0.5, −0.5), is weak: its Kane energy 2|p|²/m is 0.50 eV, as a mean over polarisations. The first transition at that point whose mean Kane energy is 1 eV or more lies 1.41 eV higher. But absorption is strong just above that gap, so the transition across the least direct gap doesn't describe the edge.", "Some polarisation reaches 1 per μm at 4.36 eV, and at 5.06 eV all of them do, a spread of 0.69 eV. The first polarisation lies at 44° from a and the last at 30° from c, 57° apart.", "Up to 11 eV, the mean ε₂, smoothed by 0.1 eV, has peaks of 1.8 at 5.3 eV, 4.0 at 5.9 eV, 3.5 at 6.4 eV and 0.95 at 7.6 eV."]}, "run_times": {"this_property": ["HSE06 single point with band energies (66 atoms, 12 k-points, bands at 6 k-points): 24 s on 32 vCPUs (Intel Xeon).", "r²SCAN+rVV10 single point with independent-particle optics (66 atoms, 36 k-points, 254 bands, k·p interpolation between the k-points): 39 s on 16 vCPUs (AMD EPYC).", "r²SCAN+rVV10 single point with independent-particle optics (66 atoms, 36 k-points, 1 k-point for the optics, 92 empty bands): 33 s on 16 vCPUs (AMD EPYC).", "Together these used 32 vCPU-minutes."]}}